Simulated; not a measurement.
{"formula": "Li(O2)4", "space_group": "P2/m", "property": "a calculation that gave no result", "of": {"calculation": "the phonons' Boltzmann equation", "settings": {"functional": "r2SCAN", "temperature": 300, "grain": 100}}, "method": {"name": "the phonons' Boltzmann equation, for the crystal as relaxed in r²SCAN+rVV10", "program": "dft"}, "notes": ["The remaining notes are on the crystal's structure and ground state.", "r²SCAN+rVV10 can give a metal moments that are too large, or that the real one lacks, and can choose the wrong order."], "caution": "The crystal's structure or ground state is in some doubt; see the notes after the results.", "structure": {"cell": {"a": 4.127, "b": 5.707, "c": 4.862, "beta": 113.87}, "sites": [["Li", "1a", 0, 0, 0], ["O", "2m", 0.3346, 0, 0.4492], ["O", "2n", 0.3407, 0.5, 0.4442], ["O", "4o", 0.3366, 0.2509, 0.9455]], "relaxed_in": "r²SCAN+rVV10", "starting_structure": "a calculated one from the Alexandria database"}, "ground_state": {"method": "r²SCAN+rVV10", "program": "dft", "energy_above_hull_meV_per_atom": 50, "magnetic_order": "antiferromagnetic", "kind_of_order_is_decided_in_this_method": false}, "notes_on_the_results": {"notes": ["The conductivity isn't settled, since in 8 of the 39 pairs of displaced supercells the electrons settled with other magnetic moments than the crystal's at rest. The supercells have other k-points and another smearing than the ground state, which can change a metal's moments too.", "The remaining notes are on the crystal's structure and ground state.", "The crystal's relaxation began in space group P1 with 9 atoms in the primitive cell, and ended within 0.03 Å of the higher symmetry of space group P2/m.", "Another structure of this formula, one from the Materials Project in space group R-3m, lies 7 meV per atom below the crystal.", "The magnetic order is undecided, since the lowest states are too close to rank with confidence.", "The crystal's O₂ or O₃ groups have unpaired electrons, which r²SCAN+rVV10 spreads into a band. The superoxides of K, Rb and Cs are really insulators (Kováčik et al., 2012, arXiv:1206.1423), and this crystal may well be one too."]}, "run_times": {"this_calculation": ["Drawing of randomly displaced supercells: 2 s on 4 vCPUs (AMD EPYC).", "r²SCAN+rVV10 single point, 82 runs (spin-polarised): from 28 s (54 atoms, 30 k-points) to 2.2 min (90 atoms, 30 k-points) on 16 vCPUs (AMD EPYC), summing to 77 min.", "Together these used 20 vCPU-hours."]}}